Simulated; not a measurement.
{"formula": "MgZnGeO4", "space_group": "P4_122", "property": "spin–orbit splittings at the band edges", "method": {"name": "r²SCAN with spin–orbit coupling", "program": "dft", "known_error": "In our tests on 11 semiconductors with no atom heavier than tellurium, r²SCAN's split-off energies were typically 5% under the measured ones (in Carrier and Wei, arXiv:cond-mat/0403409), while its gaps are usually too narrow, and its spin splittings have had only one test against measurement (Sakano et al., arXiv:1205.3005)."}, "notes": ["The bands, and so the gap, were made self-consistent with spin–orbit coupling, with no atom moved.", "The remaining notes are on the crystal's structure and ground state.", "The gap in r²SCAN is typically 20 to 30% too narrow, by our tests."], "values": {"r²SCAN_gap_without_the_coupling_eV": 3.53, "r²SCAN_gap_with_the_coupling_eV": 3.53, "valence_top_at": "X", "conduction_bottom_at": "Γ", "valence_spin_splitting_meV": 0, "valence_spin_splitting_coefficient_α_eV_Å": "under 0.05", "conduction_spin_splitting_meV": 0, "conduction_spin_splitting_coefficient_α_eV_Å": "under 0.05"}, "structure": {"cell": {"a": 5.895, "c": 8.255}, "sites": [["Mg", "4a", 0, 0.2494, 0], ["Zn", "4c", 0.249, 0.249, 0.375], ["Ge", "4b", 0.5, 0.246, 0], ["O", "8d", 0.0327, 0.2676, 0.7504], ["O", "8d", 0.2679, 0.4812, 0.9809]], "relaxed_in": "r²SCAN", "starting_structure": "a calculated one from the Open Quantum Materials Database"}, "ground_state": {"method": "r²SCAN", "program": "dft", "energy_above_hull_meV_per_atom": 0, "magnetic_order": "none"}, "notes_on_the_results": {"notes": ["Without the coupling, neither edge is a threefold level that lies clear of the other bands, so no split-off energy is given.", "Spins at the valence edge: the band's two branches lie within 1 meV of each other. Near X they have no splitting that is linear in k, or one with a coefficient under 0.05 eV Å.", "Spins at the conduction edge: the band's two branches lie within 1 meV of each other. Near Γ they have no splitting that is linear in k, or one with a coefficient under 0.05 eV Å."]}, "run_times": {"this_property": ["r²SCAN+SOC single point with band energies (28 atoms, 36 k-points, with a search for the band edges over many further k-points): 82 s on 16 vCPUs (AMD EPYC)."]}}